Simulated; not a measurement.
{"material": "amorphous Ta₀.₉Zr₀.₁O₂.₄₅ on 4H-SiC", "family": "amorphous insulators on GaN and silicon carbide", "design": {"channel": "4H-SiC", "host": "Ta", "guest": "Zr", "share": 0.1, "nitrogen": 0}, "what": "one periodic stack of amorphous Ta₀.₉Zr₀.₁O₂.₄₅ and 4H-SiC(0001), with two interfaces", "formula": "Ta24Zr3C120H24O78Si120", "method": "Quenched from the melt with the learned potential PET-MAD, and partly relaxed in r²SCAN with the channel's inner planes held. The barriers use this stack's line-up, HSE06 edges for the channel, and dielectric-dependent PBE0 edges for the vibrating glass. The channel is two mirrored halves, whose backs are capped with hydrogen and face each other across a gap.", "check_against_measurements": {"summary": "Barriers for holes were compared with 18 photoemission values from three groups, mostly of simple oxides on GaN. A change of insulator within one group's values was 0.63 eV off, against 1.03 eV for predicting no change, but among the metal oxides alone it was hardly better than predicting no change. Barriers for electrons failed the same check (1.6 eV off, no better than no change), and oxynitrides, the interface's own dipole and the other properties are unchecked.", "properties": {"barrier for holes": {"bar": "missed, with an error in a change of 0.63 eV, where 0.5 was allowed and predicting no change gives 1.03", "least_change_taken_as_resolved": "0.65 eV"}}, "failed": {"barrier for electrons": "an error in a change of 1.63 eV, against a bar of 0.50 and 1.60 for predicting no change"}}, "caveats": ["The hybrid's gaps of these glasses can miss those of real films by about 2 eV either way. Silica's is 9.9 eV against a measured 8.9 (Afanas'ev and Stesmans, 2000), and MgO's barriers on GaN are 2.3 eV for holes and 0.1 for electrons, against a measured 1.2 and 2.8 (Supardan and colleagues, 2019)."], "caution": "Some of these results are doubtful; see the notes after them.", "quench_ps": 13.8, "barriers_ev": {"electrons": 0.213, "holes": 2.276}, "r2scan_gap_at_one_k_point_ev": 2.244, "largest_force_left_ev_angstrom": 0.059, "structure_from_learned_potential": {"lattice_angstrom": [[9.228, 5.328, 0.0], [-9.228, 5.328, 0.0], [0.0, 0.0, 45.612]], "sites_fractional": [["Si", 0.994, 0.4969, 0.601], ["Si", 0.1558, 0.8239, 0.6033], ["Si", 0.9958, 0.9947, 0.5993], ["Si", 0.1578, 0.3267, 0.6011], ["Si", 0.3387, 0.6714, 0.6036], ["Si", 0.3344, 0.1697, 0.6018], ["Si", 0.4975, 0.4955, 0.6023], ["Si", 0.6672, 0.837, 0.6006], ["Si", 0.498, 0.9983, 0.6007], ["Si", 0.6616, 0.3299, 0.5987], ["Si", 0.827, 0.6628, 0.5999], ["Si", 0.8296, 0.1681, 0.6007], ["C", 0.1666, 0.664, 0.5888], ["C", 0.3272, 0.9963, 0.5895], ["C", 0.1646, 0.1639, 0.5874], ["C", 0.3297, 0.4978, 0.5896], ["C", 0.5002, 0.8337, 0.5867], ["C", 0.4972, 0.333, 0.586], ["C", 0.6613, 0.666, 0.5877], ["C", 0.8325, 0.0018, 0.5867], ["C", 0.6627, 0.1637, 0.5859], ["C", 0.8299, 0.4981, 0.5861], ["C", 0.9961, 0.8288, 0.5864], ["C", 0.9966, 0.3329, 0.5868], ["Si", 0.1671, 0.6664, 0.5466], ["Si", 0.3317, 0.999, 0.5467], ["Si", 0.1667, 0.1663, 0.5458], ["Si", 0.3326, 0.4999, 0.5468], ["Si", 0.5, 0.8333, 0.5457], ["Si", 0.4993, 0.3334, 0.5454], ["Si", 0.6653, 0.6663, 0.546], ["Si", 0.8329, 0.0004, 0.5455], ["Si", 0.6659, 0.1658, 0.5453], ["Si", 0.833, 0.4998, 0.5453], ["Si", 0.9998, 0.8324, 0.5455], ["Si", 0.9995, 0.3335, 0.5457], ["C", 0.1667, 0.5, 0.5319], ["C", 0.3333, 0.8333, 0.5319], ["C", 0.1667, 1.0, 0.5319], ["C", 0.3333, 0.3333, 0.5319], ["C", 0.5, 0.6667, 0.5319], ["C", 0.5, 0.1667, 0.5319], ["C", 0.6667, 0.5, 0.5319], ["C", 0.8333, 0.8333, 0.5319], ["C", 0.6667, 1.0, 0.5319], ["C", 0.8333, 0.3333, 0.5319], ["C", 0.0, 0.6667, 0.5319], ["C", 0.0, 0.1667, 0.5319], ["Si", 0.1667, 0.5, 0.4904], ["Si", 0.3333, 0.8333, 0.4904], ["Si", 0.1667, 1.0, 0.4904], ["Si", 0.3333, 0.3333, 0.4904], ["Si", 0.5, 0.6667, 0.4904], ["Si", 0.5, 0.1667, 0.4904], ["Si", 0.6667, 0.5, 0.4904], ["Si", 0.8333, 0.8333, 0.4904], ["Si", 0.6667, 1.0, 0.4904], ["Si", 0.8333, 0.3333, 0.4904], ["Si", 0.0, 0.6667, 0.4904], ["Si", 0.0, 0.1667, 0.4904], ["C", 0.1667, 0.6667, 0.4766], ["C", 0.3333, 0.0, 0.4766], ["C", 0.1667, 0.1667, 0.4766], ["C", 0.3333, 0.5, 0.4766], ["C", 0.5, 0.8333, 0.4766], ["C", 0.5, 0.3333, 0.4766], ["C", 0.6667, 0.6667, 0.4766], ["C", 0.8333, 0.0, 0.4766], ["C", 0.6667, 0.1667, 0.4766], ["C", 0.8333, 0.5, 0.4766], ["C", 0.0, 0.8333, 0.4766], ["C", 0.0, 0.3333, 0.4766], ["Si", 0.1667, 0.6667, 0.4352], ["Si", 0.3333, 0.0, 0.4352], ["Si", 0.1667, 0.1667, 0.4352], ["Si", 0.3333, 0.5, 0.4352], ["Si", 0.5, 0.8333, 0.4352], ["Si", 0.5, 0.3333, 0.4352], ["Si", 0.6667, 0.6667, 0.4352], ["Si", 0.8333, 0.0, 0.4352], ["Si", 0.6667, 0.1667, 0.4352], ["Si", 0.8333, 0.5, 0.4352], ["Si", 0.0, 0.8333, 0.4352], ["Si", 0.0, 0.3333, 0.4352], ["C", 1.0, 0.5, 0.4215], ["C", 0.1667, 0.8333, 0.4215], ["C", 0.0, 0.0, 0.4215], ["C", 0.1667, 0.3333, 0.4215], ["C", 0.3333, 0.6667, 0.4215], ["C", 0.3333, 0.1667, 0.4215], ["C", 0.5, 0.5, 0.4215], ["C", 0.6667, 0.8333, 0.4215], ["C", 0.5, 1.0, 0.4215], ["C", 0.6667, 0.3333, 0.4215], ["C", 0.8333, 0.6667, 0.4215], ["C", 0.8333, 0.1667, 0.4215], ["Si", 1.0, 0.5, 0.38], ["Si", 0.1667, 0.8333, 0.38], ["Si", 0.0, 0.0, 0.38], ["Si", 0.1667, 0.3333, 0.38], ["Si", 0.3333, 0.6667, 0.38], ["Si", 0.3333, 0.1667, 0.38], ["Si", 0.5, 0.5, 0.38], ["Si", 0.6667, 0.8333, 0.38], ["Si", 0.5, 1.0, 0.38], ["Si", 0.6667, 0.3333, 0.38], ["Si", 0.8333, 0.6667, 0.38], ["Si", 0.8333, 0.1667, 0.38], ["C", 0.1667, 0.6667, 0.3662], ["C", 0.3333, 0.0, 0.3662], ["C", 0.1667, 0.1667, 0.3662], ["C", 0.3333, 0.5, 0.3662], ["C", 0.5, 0.8333, 0.3662], ["C", 0.5, 0.3333, 0.3662], ["C", 0.6667, 0.6667, 0.3662], ["C", 0.8333, 0.0, 0.3662], ["C", 0.6667, 0.1667, 0.3662], ["C", 0.8333, 0.5, 0.3662], ["C", 0.0, 0.8333, 0.3662], ["C", 0.0, 0.3333, 0.3662], ["H", 0.1667, 0.6667, 0.3427], ["H", 0.3333, 0.0, 0.3427], ["H", 0.1667, 0.1667, 0.3427], ["H", 0.3333, 0.5, 0.3427], ["H", 0.5, 0.8333, 0.3427], ["H", 0.5, 0.3333, 0.3427], ["H", 0.6667, 0.6667, 0.3427], ["H", 0.8333, 0.0, 0.3427], ["H", 0.6667, 0.1667, 0.3427], ["H", 0.8333, 0.5, 0.3427], ["H", 0.0, 0.8333, 0.3427], ["H", 0.0, 0.3333, 0.3427], ["Si", 0.0023, 0.5057, 0.9997], ["Si", 0.169, 0.8409, 0.0005], ["Si", 0.0009, 0.0066, 0.9998], ["Si", 0.1717, 0.3411, 0.9996], ["Si", 0.3388, 0.6741, 1.0], ["Si", 0.3374, 0.1773, 0.9985], ["Si", 0.5041, 0.5136, 0.9994], ["Si", 0.6719, 0.8423, 0.0006], ["Si", 0.5041, 0.0075, 0.0001], ["Si", 0.6731, 0.3382, 0.0004], ["Si", 0.8379, 0.6727, 0.0006], ["Si", 0.8364, 0.1709, 0.0013], ["C", 0.1699, 0.6725, 0.0131], ["C", 0.3367, 0.0073, 0.0125], ["C", 0.1686, 0.1716, 0.0133], ["C", 0.3366, 0.5073, 0.0143], ["C", 0.5041, 0.8406, 0.0137], ["C", 0.506, 0.3432, 0.0125], ["C", 0.6718, 0.675, 0.0135], ["C", 0.8361, 0.0053, 0.0147], ["C", 0.6692, 0.1708, 0.0147], ["C", 0.8369, 0.5053, 0.014], ["C", 0.0029, 0.8403, 0.014], ["C", 0.0029, 0.3395, 0.0131], ["Si", 0.1671, 0.6673, 0.055], ["Si", 0.3339, 0.0015, 0.0548], ["Si", 0.167, 0.1674, 0.0548], ["Si", 0.3338, 0.501, 0.0552], ["Si", 0.5008, 0.8346, 0.0552], ["Si", 0.5009, 0.3353, 0.0545], ["Si", 0.6673, 0.6678, 0.0551], ["Si", 0.8338, 0.0007, 0.0556], ["Si", 0.6668, 0.1671, 0.0556], ["Si", 0.8338, 0.5006, 0.0553], ["Si", 0.0005, 0.8348, 0.0553], ["Si", 0.0007, 0.3346, 0.0549], ["C", 0.1667, 0.5, 0.0689], ["C", 0.3333, 0.8333, 0.0689], ["C", 0.1667, 1.0, 0.0689], ["C", 0.3333, 0.3333, 0.0689], ["C", 0.5, 0.6667, 0.0689], ["C", 0.5, 0.1667, 0.0689], ["C", 0.6667, 0.5, 0.0689], ["C", 0.8333, 0.8333, 0.0689], ["C", 0.6667, 1.0, 0.0689], ["C", 0.8333, 0.3333, 0.0689], ["C", 0.0, 0.6667, 0.0689], ["C", 0.0, 0.1667, 0.0689], ["Si", 0.1667, 0.5, 0.1104], ["Si", 0.3333, 0.8333, 0.1104], ["Si", 0.1667, 1.0, 0.1104], ["Si", 0.3333, 0.3333, 0.1104], ["Si", 0.5, 0.6667, 0.1104], ["Si", 0.5, 0.1667, 0.1104], ["Si", 0.6667, 0.5, 0.1104], ["Si", 0.8333, 0.8333, 0.1104], ["Si", 0.6667, 1.0, 0.1104], ["Si", 0.8333, 0.3333, 0.1104], ["Si", 0.0, 0.6667, 0.1104], ["Si", 0.0, 0.1667, 0.1104], ["C", 0.1667, 0.6667, 0.1242], ["C", 0.3333, 0.0, 0.1242], ["C", 0.1667, 0.1667, 0.1242], ["C", 0.3333, 0.5, 0.1242], ["C", 0.5, 0.8333, 0.1242], ["C", 0.5, 0.3333, 0.1242], ["C", 0.6667, 0.6667, 0.1242], ["C", 0.8333, 0.0, 0.1242], ["C", 0.6667, 0.1667, 0.1242], ["C", 0.8333, 0.5, 0.1242], ["C", 0.0, 0.8333, 0.1242], ["C", 0.0, 0.3333, 0.1242], ["Si", 0.1667, 0.6667, 0.1656], ["Si", 0.3333, 0.0, 0.1656], ["Si", 0.1667, 0.1667, 0.1656], ["Si", 0.3333, 0.5, 0.1656], ["Si", 0.5, 0.8333, 0.1656], ["Si", 0.5, 0.3333, 0.1656], ["Si", 0.6667, 0.6667, 0.1656], ["Si", 0.8333, 0.0, 0.1656], ["Si", 0.6667, 0.1667, 0.1656], ["Si", 0.8333, 0.5, 0.1656], ["Si", 0.0, 0.8333, 0.1656], ["Si", 0.0, 0.3333, 0.1656], ["C", 1.0, 0.5, 0.1793], ["C", 0.1667, 0.8333, 0.1793], ["C", 0.0, 0.0, 0.1793], ["C", 0.1667, 0.3333, 0.1793], ["C", 0.3333, 0.6667, 0.1793], ["C", 0.3333, 0.1667, 0.1793], ["C", 0.5, 0.5, 0.1793], ["C", 0.6667, 0.8333, 0.1793], ["C", 0.5, 1.0, 0.1793], ["C", 0.6667, 0.3333, 0.1793], ["C", 0.8333, 0.6667, 0.1793], ["C", 0.8333, 0.1667, 0.1793], ["Si", 1.0, 0.5, 0.2208], ["Si", 0.1667, 0.8333, 0.2208], ["Si", 0.0, 0.0, 0.2208], ["Si", 0.1667, 0.3333, 0.2208], ["Si", 0.3333, 0.6667, 0.2208], ["Si", 0.3333, 0.1667, 0.2208], ["Si", 0.5, 0.5, 0.2208], ["Si", 0.6667, 0.8333, 0.2208], ["Si", 0.5, 1.0, 0.2208], ["Si", 0.6667, 0.3333, 0.2208], ["Si", 0.8333, 0.6667, 0.2208], ["Si", 0.8333, 0.1667, 0.2208], ["C", 0.1667, 0.6667, 0.2346], ["C", 0.3333, 0.0, 0.2346], ["C", 0.1667, 0.1667, 0.2346], ["C", 0.3333, 0.5, 0.2346], ["C", 0.5, 0.8333, 0.2346], ["C", 0.5, 0.3333, 0.2346], ["C", 0.6667, 0.6667, 0.2346], ["C", 0.8333, 0.0, 0.2346], ["C", 0.6667, 0.1667, 0.2346], ["C", 0.8333, 0.5, 0.2346], ["C", 0.0, 0.8333, 0.2346], ["C", 0.0, 0.3333, 0.2346], ["H", 0.1667, 0.6667, 0.2581], ["H", 0.3333, 0.0, 0.2581], ["H", 0.1667, 0.1667, 0.2581], ["H", 0.3333, 0.5, 0.2581], ["H", 0.5, 0.8333, 0.2581], ["H", 0.5, 0.3333, 0.2581], ["H", 0.6667, 0.6667, 0.2581], ["H", 0.8333, 0.0, 0.2581], ["H", 0.6667, 0.1667, 0.2581], ["H", 0.8333, 0.5, 0.2581], ["H", 0.0, 0.8333, 0.2581], ["H", 0.0, 0.3333, 0.2581], ["O", 0.8256, 0.1819, 0.6361], ["O", 0.9541, 0.9732, 0.9022], ["O", 0.6456, 0.046, 0.6836], ["Ta", 0.4217, 0.3363, 0.6694], ["O", 0.5316, 0.2389, 0.8021], ["O", 0.8204, 0.6588, 0.6354], ["O", 0.08, 0.6422, 0.6936], ["O", 0.1543, 0.8346, 0.9641], ["O", 0.5383, 0.2553, 0.6882], ["O", 0.2461, 0.5267, 0.7952], ["O", 0.5642, 0.4953, 0.7002], ["Ta", 0.5181, 0.866, 0.6659], ["O", 0.2338, 0.1791, 0.6863], ["O", 0.3717, 0.8197, 0.6942], ["Zr", 0.2024, 0.1182, 0.8752], ["O", 0.847, 0.4239, 0.796], ["Ta", 0.7689, 0.946, 0.8131], ["Ta", 0.3114, 0.8559, 0.896], ["O", 0.3495, 0.1964, 0.637], ["O", 0.1572, 0.0752, 0.7611], ["O", 0.7952, 0.3349, 0.7348], ["O", 0.0483, 0.891, 0.8575], ["Ta", 0.5967, 0.3726, 0.8832], ["O", 0.7782, 0.8628, 0.8488], ["O", 0.9184, 0.6996, 0.9081], ["Ta", 0.9572, 0.6337, 0.6629], ["O", 0.6421, 0.7845, 0.6889], ["O", 0.713, 0.0989, 0.8142], ["O", 0.7027, 0.582, 0.8707], ["Ta", 0.0123, 0.6801, 0.9417], ["O", 0.9985, 0.5205, 0.9631], ["O", 0.1842, 0.2474, 0.8445], ["Ta", 0.0596, 0.55, 0.8034], ["O", 0.4225, 0.2529, 0.866], ["O", 0.3439, 0.198, 0.9635], ["O", 0.5524, 0.8144, 0.8047], ["O", 0.7019, 0.7826, 0.913], ["O", 0.2695, 0.0388, 0.8111], ["Ta", 0.838, 0.7767, 0.8802], ["O", 0.8266, 0.8713, 0.7839], ["Ta", 0.4952, 0.7019, 0.9348], ["O", 0.7202, 0.5586, 0.743], ["O", 0.9622, 0.1108, 0.8109], ["O", 0.2882, 0.0105, 0.9032], ["O", 0.018, 0.6392, 0.8343], ["O", 0.9702, 0.4931, 0.6368], ["Ta", 0.6479, 0.676, 0.7243], ["O", 0.0101, 0.3281, 0.7001], ["O", 0.9762, 0.9731, 0.6347], ["O", 0.6798, 0.8566, 0.6373], ["O", 0.1963, 0.228, 0.9069], ["O", 0.7212, 0.3357, 0.8543], ["Ta", 0.8391, 0.9728, 0.9333], ["O", 0.5005, 0.5421, 0.964], ["O", 0.7618, 0.0786, 0.9163], ["Ta", 0.1259, 0.2959, 0.8104], ["O", 0.4832, 0.2605, 0.7465], ["O", 0.299, 0.8546, 0.8558], ["O", 0.6305, 0.236, 0.9072], ["O", 0.5141, 0.6692, 0.7516], ["Ta", 0.3531, 0.1862, 0.7799], ["Ta", 0.6713, 0.1656, 0.9407], ["Ta", 0.6516, 0.3815, 0.722], ["O", 0.0246, 0.8079, 0.7925], ["O", 0.6519, 0.3168, 0.634], ["O", 0.9766, 0.002, 0.964], ["O", 0.1249, 0.2959, 0.6364], ["O", 0.8032, 0.4549, 0.6847], ["O", 0.3612, 0.6933, 0.9643], ["Ta", 0.0058, 0.4063, 0.7383], ["O", 0.4715, 0.8479, 0.9127], ["Ta", 0.3968, 0.7112, 0.7802], ["Ta", 0.1178, 0.2621, 0.677], ["O", 0.6933, 0.3232, 0.9647], ["O", 0.3756, 0.8326, 0.7537], ["Ta", 0.7067, 0.2708, 0.8168], ["O", 0.1858, 0.3517, 0.9646], ["O", 0.1578, 0.6942, 0.9128], ["O", 0.0454, 0.5802, 0.7606], ["O", 0.0293, 0.3062, 0.7677], ["Ta", 0.1525, 0.8459, 0.8263], ["Ta", 0.2232, 0.7348, 0.7232], ["O", 0.8564, 0.6746, 0.9649], ["O", 0.3051, 0.4276, 0.6804], ["Ta", 0.8461, 0.8866, 0.6665], ["O", 0.3775, 0.5459, 0.914], ["O", 0.5336, 0.4115, 0.9173], ["O", 0.1141, 0.8313, 0.735], ["O", 0.8284, 0.1589, 0.9653], ["O", 0.1168, 0.7869, 0.6383], ["O", 0.8358, 0.8339, 0.7316], ["O", 0.9131, 0.7725, 0.6832], ["O", 0.6746, 0.8494, 0.9639], ["O", 0.5078, 0.9952, 0.6366], ["Zr", 0.7266, 0.2466, 0.6651], ["Zr", 0.335, 0.3481, 0.937], ["O", 0.9413, 0.0597, 0.6855], ["O", 0.2428, 0.7507, 0.8028], ["O", 0.3113, 0.3236, 0.791], ["O", 0.2159, 0.5563, 0.7301], ["O", 0.0339, 0.3904, 0.8278], ["Ta", 0.0018, 0.8856, 0.7577], ["O", 0.3775, 0.7058, 0.6386], ["O", 0.5177, 0.0232, 0.9633], ["O", 0.4988, 0.4794, 0.638]]}, "structure_after_r2scan": {"lattice_angstrom": [[9.228, 5.328, 0.0], [-9.228, 5.328, 0.0], [0.0, 0.0, 45.612]], "sites_fractional": [["Si", 0.9936, 0.4943, 0.5999], ["Si", 0.1545, 0.8206, 0.6033], ["Si", 0.9963, 0.993, 0.5991], ["Si", 0.1573, 0.3238, 0.6008], ["Si", 0.3373, 0.6687, 0.6029], ["Si", 0.333, 0.1663, 0.6009], ["Si", 0.4964, 0.4924, 0.6021], ["Si", 0.6663, 0.8336, 0.5999], ["Si", 0.4987, 0.9964, 0.6011], ["Si", 0.6604, 0.3277, 0.5986], ["Si", 0.8272, 0.6624, 0.5996], ["Si", 0.8298, 0.1658, 0.6004], ["C", 0.1659, 0.6621, 0.5885], ["C", 0.3271, 0.9932, 0.5898], ["C", 0.164, 0.1616, 0.587], ["C", 0.3291, 0.4956, 0.5896], ["C", 0.4998, 0.8321, 0.5867], ["C", 0.4964, 0.3306, 0.5857], ["C", 0.6607, 0.6632, 0.5876], ["C", 0.8323, 0.9995, 0.5867], ["C", 0.6626, 0.162, 0.5861], ["C", 0.8288, 0.4969, 0.5862], ["C", 0.9963, 0.8274, 0.5863], ["C", 0.9965, 0.3305, 0.5865], ["Si", 0.167, 0.6661, 0.5464], ["Si", 0.3317, 0.9983, 0.5467], ["Si", 0.1664, 0.1658, 0.5456], ["Si", 0.3324, 0.4993, 0.5467], ["Si", 0.5, 0.8332, 0.5456], ["Si", 0.4992, 0.3331, 0.5452], ["Si", 0.6651, 0.6657, 0.5458], ["Si", 0.8329, 0.0002, 0.5455], ["Si", 0.6658, 0.1654, 0.5453], ["Si", 0.8325, 0.4997, 0.5453], ["Si", 0.9999, 0.8321, 0.5454], ["Si", 0.9994, 0.333, 0.5455], ["C", 0.1667, 0.5, 0.5319], ["C", 0.3333, 0.8333, 0.5319], ["C", 0.1667, 1.0, 0.5319], ["C", 0.3333, 0.3333, 0.5319], ["C", 0.5, 0.6667, 0.5319], ["C", 0.5, 0.1667, 0.5319], ["C", 0.6667, 0.5, 0.5319], ["C", 0.8333, 0.8333, 0.5319], ["C", 0.6667, 1.0, 0.5319], ["C", 0.8333, 0.3333, 0.5319], ["C", 0.0, 0.6667, 0.5319], ["C", 0.0, 0.1667, 0.5319], ["Si", 0.1667, 0.5, 0.4904], ["Si", 0.3333, 0.8333, 0.4904], ["Si", 0.1667, 1.0, 0.4904], ["Si", 0.3333, 0.3333, 0.4904], ["Si", 0.5, 0.6667, 0.4904], ["Si", 0.5, 0.1667, 0.4904], ["Si", 0.6667, 0.5, 0.4904], ["Si", 0.8333, 0.8333, 0.4904], ["Si", 0.6667, 1.0, 0.4904], ["Si", 0.8333, 0.3333, 0.4904], ["Si", 0.0, 0.6667, 0.4904], ["Si", 0.0, 0.1667, 0.4904], ["C", 0.1667, 0.6667, 0.4766], ["C", 0.3333, 0.0, 0.4766], ["C", 0.1667, 0.1667, 0.4766], ["C", 0.3333, 0.5, 0.4766], ["C", 0.5, 0.8333, 0.4766], ["C", 0.5, 0.3333, 0.4766], ["C", 0.6667, 0.6667, 0.4766], ["C", 0.8333, 0.0, 0.4766], ["C", 0.6667, 0.1667, 0.4766], ["C", 0.8333, 0.5, 0.4766], ["C", 0.0, 0.8333, 0.4766], ["C", 0.0, 0.3333, 0.4766], ["Si", 0.1667, 0.6667, 0.4352], ["Si", 0.3333, 0.0, 0.4352], ["Si", 0.1667, 0.1667, 0.4352], ["Si", 0.3333, 0.5, 0.4352], ["Si", 0.5, 0.8333, 0.4352], ["Si", 0.5, 0.3333, 0.4352], ["Si", 0.6667, 0.6667, 0.4352], ["Si", 0.8333, 0.0, 0.4352], ["Si", 0.6667, 0.1667, 0.4352], ["Si", 0.8333, 0.5, 0.4352], ["Si", 0.0, 0.8333, 0.4352], ["Si", 0.0, 0.3333, 0.4352], ["C", 1.0, 0.5, 0.4215], ["C", 0.1667, 0.8333, 0.4215], ["C", 0.0, 0.0, 0.4215], ["C", 0.1667, 0.3333, 0.4215], ["C", 0.3333, 0.6667, 0.4215], ["C", 0.3333, 0.1667, 0.4215], ["C", 0.5, 0.5, 0.4215], ["C", 0.6667, 0.8333, 0.4215], ["C", 0.5, 1.0, 0.4215], ["C", 0.6667, 0.3333, 0.4215], ["C", 0.8333, 0.6667, 0.4215], ["C", 0.8333, 0.1667, 0.4215], ["Si", 1.0, 0.5, 0.38], ["Si", 0.1667, 0.8333, 0.38], ["Si", 0.0, 0.0, 0.38], ["Si", 0.1667, 0.3333, 0.38], ["Si", 0.3333, 0.6667, 0.38], ["Si", 0.3333, 0.1667, 0.38], ["Si", 0.5, 0.5, 0.38], ["Si", 0.6667, 0.8333, 0.38], ["Si", 0.5, 1.0, 0.38], ["Si", 0.6667, 0.3333, 0.38], ["Si", 0.8333, 0.6667, 0.38], ["Si", 0.8333, 0.1667, 0.38], ["C", 0.1667, 0.6667, 0.3662], ["C", 0.3333, 0.0, 0.3662], ["C", 0.1667, 0.1667, 0.3662], ["C", 0.3333, 0.5, 0.3662], ["C", 0.5, 0.8333, 0.3662], ["C", 0.5, 0.3333, 0.3662], ["C", 0.6667, 0.6667, 0.3662], ["C", 0.8333, 0.0, 0.3662], ["C", 0.6667, 0.1667, 0.3662], ["C", 0.8333, 0.5, 0.3662], ["C", 0.0, 0.8333, 0.3662], ["C", 0.0, 0.3333, 0.3662], ["H", 0.1667, 0.6667, 0.3427], ["H", 0.3333, 0.0, 0.3427], ["H", 0.1667, 0.1667, 0.3427], ["H", 0.3333, 0.5, 0.3427], ["H", 0.5, 0.8333, 0.3427], ["H", 0.5, 0.3333, 0.3427], ["H", 0.6667, 0.6667, 0.3427], ["H", 0.8333, 0.0, 0.3427], ["H", 0.6667, 0.1667, 0.3427], ["H", 0.8333, 0.5, 0.3427], ["H", 0.0, 0.8333, 0.3427], ["H", 0.0, 0.3333, 0.3427], ["Si", 0.0015, 0.501, 0.0007], ["Si", 0.1683, 0.8367, 0.0003], ["Si", 0.9998, 0.0034, 0.9997], ["Si", 0.1714, 0.3377, 0.9996], ["Si", 0.3388, 0.6701, 0.0], ["Si", 0.3357, 0.1722, 0.9987], ["Si", 0.5033, 0.5078, 0.9995], ["Si", 0.6713, 0.8382, 0.0005], ["Si", 0.5039, 0.0032, 0.0006], ["Si", 0.6701, 0.3337, 0.0002], ["Si", 0.8377, 0.6693, 0.0005], ["Si", 0.8373, 0.1724, 0.0022], ["C", 0.17, 0.6695, 0.0131], ["C", 0.336, 0.0035, 0.0125], ["C", 0.1676, 0.1682, 0.0133], ["C", 0.3365, 0.5039, 0.0142], ["C", 0.5038, 0.837, 0.0138], ["C", 0.5041, 0.3388, 0.0125], ["C", 0.6713, 0.6711, 0.0133], ["C", 0.8353, 0.0036, 0.0142], ["C", 0.668, 0.1683, 0.0151], ["C", 0.835, 0.5013, 0.0139], ["C", 0.0026, 0.8377, 0.0137], ["C", 0.0048, 0.3378, 0.014], ["Si", 0.1673, 0.6668, 0.055], ["Si", 0.3336, 0.0007, 0.0548], ["Si", 0.1666, 0.1666, 0.0547], ["Si", 0.3337, 0.5005, 0.0552], ["Si", 0.5008, 0.834, 0.0552], ["Si", 0.5007, 0.3345, 0.0546], ["Si", 0.6673, 0.6671, 0.055], ["Si", 0.8335, 0.0003, 0.0554], ["Si", 0.6665, 0.1667, 0.0558], ["Si", 0.8331, 0.4998, 0.0553], ["Si", 0.0005, 0.8344, 0.0551], ["Si", 0.0012, 0.3344, 0.0554], ["C", 0.1667, 0.5, 0.0689], ["C", 0.3333, 0.8333, 0.0689], ["C", 0.1667, 1.0, 0.0689], ["C", 0.3333, 0.3333, 0.0689], ["C", 0.5, 0.6667, 0.0689], ["C", 0.5, 0.1667, 0.0689], ["C", 0.6667, 0.5, 0.0689], ["C", 0.8333, 0.8333, 0.0689], ["C", 0.6667, 1.0, 0.0689], ["C", 0.8333, 0.3333, 0.0689], ["C", 0.0, 0.6667, 0.0689], ["C", 0.0, 0.1667, 0.0689], ["Si", 0.1667, 0.5, 0.1104], ["Si", 0.3333, 0.8333, 0.1104], ["Si", 0.1667, 1.0, 0.1104], ["Si", 0.3333, 0.3333, 0.1104], ["Si", 0.5, 0.6667, 0.1104], ["Si", 0.5, 0.1667, 0.1104], ["Si", 0.6667, 0.5, 0.1104], ["Si", 0.8333, 0.8333, 0.1104], ["Si", 0.6667, 1.0, 0.1104], ["Si", 0.8333, 0.3333, 0.1104], ["Si", 0.0, 0.6667, 0.1104], ["Si", 0.0, 0.1667, 0.1104], ["C", 0.1667, 0.6667, 0.1242], ["C", 0.3333, 0.0, 0.1242], ["C", 0.1667, 0.1667, 0.1242], ["C", 0.3333, 0.5, 0.1242], ["C", 0.5, 0.8333, 0.1242], ["C", 0.5, 0.3333, 0.1242], ["C", 0.6667, 0.6667, 0.1242], ["C", 0.8333, 0.0, 0.1242], ["C", 0.6667, 0.1667, 0.1242], ["C", 0.8333, 0.5, 0.1242], ["C", 0.0, 0.8333, 0.1242], ["C", 0.0, 0.3333, 0.1242], ["Si", 0.1667, 0.6667, 0.1656], ["Si", 0.3333, 0.0, 0.1656], ["Si", 0.1667, 0.1667, 0.1656], ["Si", 0.3333, 0.5, 0.1656], ["Si", 0.5, 0.8333, 0.1656], ["Si", 0.5, 0.3333, 0.1656], ["Si", 0.6667, 0.6667, 0.1656], ["Si", 0.8333, 0.0, 0.1656], ["Si", 0.6667, 0.1667, 0.1656], ["Si", 0.8333, 0.5, 0.1656], ["Si", 0.0, 0.8333, 0.1656], ["Si", 0.0, 0.3333, 0.1656], ["C", 1.0, 0.5, 0.1793], ["C", 0.1667, 0.8333, 0.1793], ["C", 0.0, 0.0, 0.1793], ["C", 0.1667, 0.3333, 0.1793], ["C", 0.3333, 0.6667, 0.1793], ["C", 0.3333, 0.1667, 0.1793], ["C", 0.5, 0.5, 0.1793], ["C", 0.6667, 0.8333, 0.1793], ["C", 0.5, 1.0, 0.1793], ["C", 0.6667, 0.3333, 0.1793], ["C", 0.8333, 0.6667, 0.1793], ["C", 0.8333, 0.1667, 0.1793], ["Si", 1.0, 0.5, 0.2208], ["Si", 0.1667, 0.8333, 0.2208], ["Si", 0.0, 0.0, 0.2208], ["Si", 0.1667, 0.3333, 0.2208], ["Si", 0.3333, 0.6667, 0.2208], ["Si", 0.3333, 0.1667, 0.2208], ["Si", 0.5, 0.5, 0.2208], ["Si", 0.6667, 0.8333, 0.2208], ["Si", 0.5, 1.0, 0.2208], ["Si", 0.6667, 0.3333, 0.2208], ["Si", 0.8333, 0.6667, 0.2208], ["Si", 0.8333, 0.1667, 0.2208], ["C", 0.1667, 0.6667, 0.2346], ["C", 0.3333, 0.0, 0.2346], ["C", 0.1667, 0.1667, 0.2346], ["C", 0.3333, 0.5, 0.2346], ["C", 0.5, 0.8333, 0.2346], ["C", 0.5, 0.3333, 0.2346], ["C", 0.6667, 0.6667, 0.2346], ["C", 0.8333, 0.0, 0.2346], ["C", 0.6667, 0.1667, 0.2346], ["C", 0.8333, 0.5, 0.2346], ["C", 0.0, 0.8333, 0.2346], ["C", 0.0, 0.3333, 0.2346], ["H", 0.1667, 0.6667, 0.2581], ["H", 0.3333, 0.0, 0.2581], ["H", 0.1667, 0.1667, 0.2581], ["H", 0.3333, 0.5, 0.2581], ["H", 0.5, 0.8333, 0.2581], ["H", 0.5, 0.3333, 0.2581], ["H", 0.6667, 0.6667, 0.2581], ["H", 0.8333, 0.0, 0.2581], ["H", 0.6667, 0.1667, 0.2581], ["H", 0.8333, 0.5, 0.2581], ["H", 0.0, 0.8333, 0.2581], ["H", 0.0, 0.3333, 0.2581], ["O", 0.8245, 0.1761, 0.6361], ["O", 0.9556, 0.9407, 0.9007], ["O", 0.6416, 0.0289, 0.6842], ["Ta", 0.4184, 0.3263, 0.6684], ["O", 0.524, 0.1853, 0.7995], ["O", 0.823, 0.6655, 0.6357], ["O", 0.0845, 0.6253, 0.6911], ["O", 0.1539, 0.8248, 0.9638], ["O", 0.5313, 0.2376, 0.688], ["O", 0.2375, 0.4792, 0.7937], ["O", 0.5633, 0.4782, 0.6996], ["Ta", 0.5196, 0.8519, 0.6656], ["O", 0.2284, 0.1556, 0.6851], ["O", 0.3743, 0.7964, 0.695], ["Zr", 0.1861, 0.0794, 0.8777], ["O", 0.8396, 0.3696, 0.7962], ["Ta", 0.7524, 0.8913, 0.8125], ["Ta", 0.3082, 0.8272, 0.897], ["O", 0.3446, 0.1896, 0.6362], ["O", 0.1486, 0.0302, 0.7611], ["O", 0.7866, 0.3066, 0.7334], ["O", 0.0337, 0.84, 0.8573], ["Ta", 0.585, 0.3382, 0.8828], ["O", 0.767, 0.8261, 0.8496], ["O", 0.9104, 0.6636, 0.9083], ["Ta", 0.956, 0.62, 0.6624], ["O", 0.6405, 0.7663, 0.6879], ["O", 0.7041, 0.0497, 0.816], ["O", 0.6989, 0.547, 0.8694], ["Ta", 0.0117, 0.6647, 0.9425], ["O", 0.9949, 0.5072, 0.9641], ["O", 0.1555, 0.1814, 0.8434], ["Ta", 0.0513, 0.4998, 0.8036], ["O", 0.4079, 0.2145, 0.8668], ["O", 0.3388, 0.1867, 0.9636], ["O", 0.5402, 0.7665, 0.8037], ["O", 0.6989, 0.7528, 0.9132], ["O", 0.2647, 0.991, 0.81], ["Ta", 0.8358, 0.7396, 0.8791], ["O", 0.8065, 0.7993, 0.7864], ["Ta", 0.4944, 0.6828, 0.9354], ["O", 0.726, 0.5439, 0.7412], ["O", 0.947, 0.0575, 0.8053], ["O", 0.2771, 0.9775, 0.9042], ["O", 0.0114, 0.5919, 0.8339], ["O", 0.9687, 0.4869, 0.6356], ["Ta", 0.6492, 0.6603, 0.7234], ["O", 0.012, 0.2999, 0.7006], ["O", 0.9809, 0.9705, 0.6348], ["O", 0.6776, 0.8462, 0.6368], ["O", 0.1869, 0.2045, 0.907], ["O", 0.7004, 0.2926, 0.8532], ["Ta", 0.8385, 0.942, 0.932], ["O", 0.5001, 0.5287, 0.9636], ["O", 0.769, 0.0583, 0.9191], ["Ta", 0.1102, 0.2398, 0.8088], ["O", 0.4795, 0.2396, 0.7462], ["O", 0.2919, 0.8175, 0.8569], ["O", 0.6379, 0.2205, 0.9075], ["O", 0.5065, 0.6403, 0.7496], ["Ta", 0.3461, 0.1425, 0.7787], ["Ta", 0.6764, 0.1569, 0.9425], ["Ta", 0.6463, 0.3607, 0.7213], ["O", 0.0211, 0.7691, 0.7931], ["O", 0.647, 0.3129, 0.6339], ["O", 0.9746, 0.9959, 0.9636], ["O", 0.1216, 0.2876, 0.6358], ["O", 0.8016, 0.4364, 0.6838], ["O", 0.3619, 0.6826, 0.9643], ["Ta", 0.9931, 0.3686, 0.7381], ["O", 0.475, 0.8302, 0.9128], ["Ta", 0.3828, 0.6678, 0.7792], ["Ta", 0.1077, 0.2291, 0.6753], ["O", 0.6796, 0.313, 0.9644], ["O", 0.363, 0.798, 0.7548], ["Ta", 0.6946, 0.2196, 0.8168], ["O", 0.1845, 0.3441, 0.9645], ["O", 0.1548, 0.6686, 0.9143], ["O", 0.0355, 0.5385, 0.7619], ["O", 0.019, 0.2661, 0.7665], ["Ta", 0.1467, 0.802, 0.8262], ["Ta", 0.2208, 0.7049, 0.7223], ["O", 0.8579, 0.6711, 0.9647], ["O", 0.2974, 0.4041, 0.6798], ["Ta", 0.842, 0.8604, 0.6645], ["O", 0.3729, 0.5297, 0.9139], ["O", 0.5215, 0.3855, 0.9159], ["O", 0.0965, 0.7855, 0.735], ["O", 0.8364, 0.1797, 0.9665], ["O", 0.1127, 0.7791, 0.6384], ["O", 0.8309, 0.8237, 0.7331], ["O", 0.9008, 0.7464, 0.6853], ["O", 0.6749, 0.8385, 0.9636], ["O", 0.515, 0.9947, 0.6374], ["Zr", 0.7107, 0.2249, 0.6638], ["Zr", 0.3266, 0.3315, 0.9366], ["O", 0.9298, 0.0311, 0.6849], ["O", 0.2359, 0.7027, 0.8039], ["O", 0.3034, 0.2752, 0.7924], ["O", 0.2071, 0.5266, 0.7298], ["O", 0.0277, 0.3388, 0.8276], ["Ta", 0.9893, 0.8419, 0.7581], ["O", 0.375, 0.7028, 0.6381], ["O", 0.5197, 0.0131, 0.9638], ["O", 0.4982, 0.4746, 0.6379]]}, "definitions": "The barrier for holes is the channel's valence edge less the insulator's, and that for electrons is the insulator's conduction edge less the channel's. By our own rule, the glass's valence edge passes over one filled level for every 20 anions, which in oxides usually puts it 0.2 to 0.7 eV under the highest, and with nitrogen can put it further. Its conduction edge passes over up to as many empty levels that are spread over fewer than ten atoms.", "notes_on_the_results": {"known_limit": "Against 12 measured cases on GaN and SiC, ten of this method's conduction edges were within about 0.8 eV, as often high as low. MgO's was about 3 eV too low, and that of an oxide of Al and Ti 1.5 eV too high. So a change in the barrier for electrons between insulators was no better than predicting none. "}, "run_times": ["r²SCAN and HSE06 on the channel's crystal (8 atoms): 8 s on 16 vCPUs (Intel Xeon).", "melt, quench and vibrations of the glass with PET-MAD, 6 runs (100 atoms): 765 to 1,054 s each on 4 vCPUs (Intel Xeon).", "r²SCAN relaxation of the glass in the DFT code, 6 runs (100 atoms): 142 to 385 s each on 16 vCPUs (AMD EPYC, Intel Xeon).", "levels of the glass in the DFT code, once with HSE06 and twice with dielectric-dependent PBE0, 6 runs (100 atoms): 244 to 753 s each on 16 vCPUs (AMD EPYC, Intel Xeon).", "melt and quench of the insulator on the channel with PET-MAD, 10 runs (273 atoms): 821 to 1,779 s each on 16 vCPUs (AMD EPYC, Intel Xeon).", "r²SCAN relaxation of the stack in the DFT code, 10 runs (369 atoms): 221 to 533 s each on 16 vCPUs (AMD EPYC, Intel Xeon)."]}